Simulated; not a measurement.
{"formula": "U2Ti", "space_group": "P6/mmm", "property": "plasma frequency and Fermi velocity", "method": {"name": "r²SCAN", "program": "The DFT code and BoltzTraP2 26.3.1", "known_error": "In our tests on 28 metals, its plasma frequencies missed the measured ones by 13% in the median and were mostly too high, most of all in the magnets Fe and FeSn, at 1.7 and 2.6 times the measured."}, "notes": ["BoltzTraP2 interpolated the bands from 1800 irreducible k-points. The sums over the Fermi surface are at 300 K, without spin–orbit coupling. The plasma frequency is Drude's, unscreened. All electrons are taken to have one mean free path λ, which isn't calculated. Correlations that make electrons heavier are left out.", "In reality an actinide's 5f bands are much changed by spin–orbit coupling and by correlation, which are left out, so these figures are only a rough guide wherever those bands reach the Fermi level.", "The remaining notes are on the crystal's structure and ground state.", "DFT can miss strong correlation in the 5f bands of uranium, so the real states at the Fermi level may be quite different."], "caution": "The crystal's structure or ground state is in some doubt; see the notes after the results.", "values": {"plasma_frequency_eV": 3.9, "rms_fermi_velocity_1e5_m_per_s": 2.73, "resistivity_times_mean_free_path_1e-16_ohm_m2": 9.44, "lowest_plasma_frequency_eV": 3.58, "highest_plasma_frequency_eV": 4.47, "resistivity_times_mean_free_path_along_best_axis_1e-16_ohm_m2": 7.11, "resistivity_times_mean_free_path_along_worst_axis_1e-16_ohm_m2": 11.3}, "structure": {"cell": {"a": 4.749, "c": 2.784}, "sites": [["U", "2c", "1/3", "2/3", 0], ["Ti", "1b", 0, 0, 0.5]], "relaxed_in": "r²SCAN", "starting_structure": "a measured one from the Crystallography Open Database"}, "ground_state": {"method": "r²SCAN", "program": "dft", "energy_above_hull_meV_per_atom": 0, "magnetic_order": "none"}, "notes_on_the_results": {"notes": ["The plasma frequency is 3.58 eV in the ab plane and 4.47 along c, with a root mean square of 3.90. On their own k-mesh, these sums have 1.41 states per eV and atom at the Fermi level.", "The resistivity times λ is 11.3 × 10⁻¹⁶ Ω m² in the ab plane and 7.11 along c, with a harmonic mean of 9.44.", "The remaining notes are on the crystal's structure and ground state.", "Its volume ends 5% smaller than in the measured structure from which it began, which is beyond the usual error."]}, "run_times": {"this_property": ["r²SCAN single point with band energies, 6 runs (3 atoms, 1,134 k-points): from 8 s (bands at 320 k-points) to 13 s (bands at 288 k-points) on 4 vCPUs (AMD EPYC), summing to 59 s.", "r²SCAN single point with band energies (3 atoms, 1,134 k-points, bands at 1,800 k-points): 9 s on 16 vCPUs (AMD EPYC).", "BoltzTraP2, band interpolation and Boltzmann transport, 4 runs (3 atoms, 8 bands): from 4 s (126 irreducible k-points) to 31 s (1,800 irreducible k-points) on 4 vCPUs (AMD EPYC), summing to 49 s.", "Together these used 9.6 vCPU-minutes."]}}